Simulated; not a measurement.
{"formula": "Sc5SnSi2", "space_group": "I4/mcm", "property": "magnetic ordering temperature, exchange couplings and magnons", "method": {"name": "r²SCAN linear response, with a classical Monte Carlo", "program": "The DFT code and UppASD 6.0.2"}, "notes": ["The spins are turned slightly, with all the electrons free to relax, and the energy is mapped on E = −Σ J e·e over pairs of unit vectors, so a positive J favours parallel spins.", "The response is on a k-mesh of 245 points, with 172 empty bands and a smearing of 0.1 eV.", "The model leaves out anisotropy, which can hold a collinear order against a small gain.", "The Curie–Weiss temperature is much rougher than an ordering temperature, and can have the wrong sign where couplings compete.", "A coupling's neighbours are the number of such pairs that an atom of its first site has, on average.", "An element's sites are numbered as they come in the structure.", "The values leave out spin–orbit coupling."], "caution": "Some of these results are doubtful; see the notes after them.", "values": {"curie_temperature_K": null, "mean_field_temperature_K": 44, "curie_weiss_temperature_K": 41, "model_keeps_the_order": false, "magnon_bandwidth_meV": null, "mean_spins_with_what_they_induce_μB": {"Sc1": 0.19, "Sc2": 0.2}, "chief_couplings": [{"pair": "Sc1–Sc2", "distance_Å": 3.25, "neighbours": 8, "J_meV": 1.5}, {"pair": "Sc1–Sc2", "distance_Å": 5.34, "neighbours": 8, "J_meV": 0.35}, {"pair": "Sc2–Sc2", "distance_Å": 3.32, "neighbours": 1, "J_meV": 2.66}, {"pair": "Sc2–Sc2", "distance_Å": 3.32, "neighbours": 1, "J_meV": 1.23}, {"pair": "Sc2–Sc2", "distance_Å": 3.59, "neighbours": 1, "J_meV": -0.49}, {"pair": "Sc2–Sc2", "distance_Å": 3.65, "neighbours": 2, "J_meV": 0.77}, {"pair": "Sc2–Sc2", "distance_Å": 3.84, "neighbours": 4, "J_meV": 0.29}, {"pair": "Sc2–Sc2", "distance_Å": 5.64, "neighbours": 2, "J_meV": 0.91}, {"pair": "Sc1–Sc1", "distance_Å": 5.12, "neighbours": 4, "J_meV": 0.7}]}, "structure": {"cell": {"a": 7.236, "c": 12.795}, "sites": [["Sc", "4c", 0, 0, 0], ["Sc", "16l", 0.1621, 0.6621, 0.1405], ["Sn", "4a", 0, 0, 0.25], ["Si", "8h", 0.3656, 0.8656, 0]], "relaxed_in": "r²SCAN", "starting_structure": "a calculated one from the Alexandria database"}, "ground_state": {"method": "r²SCAN", "program": "dft", "energy_above_hull_meV_per_atom": 30, "magnetic_order": "ferromagnetic"}, "notes_on_the_results": {"notes": ["No d or f shell in it has a moment of over 0.25 μB, so the model takes the atoms with the largest moments for its spins. Such moments needn't act as rigid spins, so its temperatures may be far off.", "In this calculation it is a metal.", "All of one atom's couplings add up to: Sc1 +16.4, Sc2 +9.29 meV. The model fades them out between 7 and 14 Å, and each sum is of the faded ones, though the chief couplings are given whole.", "Cooled in UppASD, the model ends in a spiral with a period of about 38 Å, 0.02 meV per spin below this order. That gain is 0.4% of the cooled state's energy. In that state the Sc1–Sc2 pairs at 3.25 Å that are parallel in this order have a mean cosine of +0.91, and the Sc2–Sc2 pairs at 6.81 Å that are parallel in this order have a mean cosine of +0.50.", "In a classical Monte Carlo (UppASD) the cooled state orders at 28 K, against 44 K in mean field. Since that state isn't the collinear order that was calculated, only the mean-field figure, which is nearly the same for both, is given as a value. Moments this small change their size as they turn, which the model leaves out, so the temperatures may be wrong by a factor of two or more.", "The remaining notes are on the crystal's structure and ground state.", "DFT often gives a metal weak moments that the real one lacks, so this one's may not be real."]}, "run_times": {"this_property": ["r²SCAN single point (16 atoms, 75 k-points, spin-polarised, light settings): 28 s on 4 vCPUs (Intel Xeon).", "r²SCAN single point with exchange couplings (16 atoms, 245 k-points, spin-polarised): 69 min on 16 vCPUs (Intel Xeon).", "UppASD, classical Heisenberg Monte Carlo temperature scan with the model's ground state (10 spins and 1,728 couplings per cell, supercells of some thousands of spins): 40 s on 16 vCPUs (AMD EPYC).", "Together these used 19 vCPU-hours."]}}